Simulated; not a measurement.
{"formula": "Cs3HI2", "space_group": "P-3m1", "property": "orbital make-up of the electronic states", "method": {"name": "r²SCAN+rVV10, with Löwdin's projections of the states", "program": "our DFT code", "known_error": "In our tests on 61 crystals, our DFT code and VASP agreed within 0.05 eV on a centre and 1 point on a share nine times in ten, but another choice of orbitals often changes a share by 10 to 60% of itself, and typically moves a centre by 0.1 eV, or by 0.3 for an early metal's d and 0.7 for a metal's p."}, "notes": ["Our DFT code projects the states on free atoms' orbitals, made orthogonal by Löwdin's method, and our own script averages over energy, so counts and shares are approximate.", "A shell's centre is the mean energy of the middle 80% of its filled states, over all its element's atoms, and its marks are the means around their 10% and 90% points. Its count includes its share of the bonds, so a formally empty shell has one too.", "Energies are from the valence-band top, and states are counted down to −12 eV, or −17 for Cs 5p and I 5p. A shell may have gaps between its marks, so its centre is a mean and needn't be a level. Weight in a distant band can pull a mark far out, and the centre too.", "The shares of the highest filled and the lowest empty state are means over any states that are degenerate with them. Those within 0.3 eV can differ, since a flatter band nearby can outweigh that state.", "The empty d shell of Cs isn't projected on, so the other atoms' shares take in part of that weight.", "These states are calculated without spin–orbit coupling, which would split Cs 5p and I 5p.", "The remaining notes are on the crystal's structure and ground state.", "The gap in r²SCAN+rVV10 is typically 20 to 30% too narrow, by our tests."], "caution": "Some of these results are doubtful; see the notes after them.", "values": {"filled_shells": {"Cs 5p": {"electrons_per_atom": 6.0, "centre_eV": -8.07, "lower_mark_eV": -8.4, "upper_mark_eV": -7.9}, "H 1s": {"electrons_per_atom": 1.6, "centre_eV": -0.05, "lower_mark_eV": -0.2, "upper_mark_eV": 0.0}, "I 5p": {"electrons_per_atom": 5.7, "centre_eV": -1.55, "lower_mark_eV": -1.9, "upper_mark_eV": -1.3}}, "shares_within_0.3_eV_of_the_valence_band_top_percent": {"H 1s": 79, "I 5p": 4, "the rest": 18}, "shares_within_0.3_eV_of_the_conduction_band_bottom_percent": {"I 5p": 1, "the rest": 99}, "shares_of_the_highest_filled_state_percent": {"H 1s": 92, "the rest": 8}, "shares_of_the_lowest_empty_state_percent": {"the rest": 100}}, "structure": {"cell": {"a": 5.091, "c": 12.652}, "sites": [["Cs", "1a", 0, 0, 0], ["Cs", "2d", "1/3", "2/3", 0.378], ["H", "1b", 0, 0, 0.5], ["I", "2d", "1/3", "2/3", 0.8105]], "relaxed_in": "r²SCAN+rVV10", "starting_structure": "a calculated one from the Open Quantum Materials Database"}, "ground_state": {"method": "r²SCAN+rVV10", "program": "our DFT code", "energy_above_hull_meV_per_atom": 58, "magnetic_order": "none"}, "notes_on_the_results": {"notes": ["The highest energy at which Cs 5p holds most of the states is −7.83 eV, and the next band begins 5.80 eV above that.", "The rest of the states lies in shells that aren't named, such as most elements' outer s, or in no orbital, as between the atoms. At the conduction-band bottom it is so large that the named shells are a poor description. Most metals' empty p shells aren't projected on, so their neighbours' counts and shares take in part of that weight."]}, "run_times": {"this_property": ["Our DFT code, r²SCAN+rVV10 single point with density of states (6 atoms, 108 k-points, 845-point k-mesh for the density of states): 15 s on 16 vCPUs (Intel Xeon)."]}}